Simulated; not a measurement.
{"material": "amorphous Ge₂Sb₂Te₅", "nominal_atomic_percent": {"Ge": 22.22, "Sb": 22.22, "Te": 55.56}, "how_its_cells_were_made": "A learned potential (a NEP) cooled 6 melts of about 99 atoms (starting temperature 1200 K) at 0.7 to 2.1 K/ps, under 0.3 GPa, and another, PET-MAD, annealed them. VASP, in r²SCAN+rVV10 without spin, then relaxed each glass's atoms and volume at 0 K. The melts were cooled under a load, which was chosen to bring six trial glasses near their measured densities. So fast a quench leaves more disorder than a real glass has, and the composition may really crystallise or unmix.", "remarks": ["Some of these results are doubtful; see the notes after them."], "cell": "Number 5 of 5. One cell's values scatter about the glass's.", "atoms_in_the_cell": {"Ge": 22, "Sb": 22, "Te": 55}, "structure": {"method": "A learned potential's quench, last relaxed in r²SCAN+rVV10 by our DFT code.", "cubic_cell_side_angstrom": 14.907, "positions_angstrom": {"Ge": [[0.01, 1.97, 7.89], [13.45, 14.45, 4.72], [2.2, 12.27, 13.0], [11.14, 9.11, 4.47], [3.34, 4.61, 7.54], [3.9, 2.15, 12.71], [11.66, 10.97, 12.09], [6.17, 2.29, 8.8], [13.58, 12.42, 0.07], [9.76, 3.91, 1.74], [11.91, 12.48, 10.05], [14.22, 7.38, 2.45], [10.75, 3.28, 8.76], [11.42, 13.21, 3.59], [6.55, 4.86, 14.22], [9.1, 5.64, 6.02], [7.36, 9.74, 4.19], [4.74, 5.42, 10.93], [14.88, 10.34, 4.24], [8.65, 14.13, 8.98], [6.49, 9.92, 0.83], [4.45, 7.12, 7.47]], "Sb": [[0.54, 4.26, 13.34], [9.53, 1.51, 14.62], [7.83, 0.49, 12.53], [6.68, 0.7, 3.53], [0.6, 4.79, 10.46], [12.52, 4.04, 0.87], [11.99, 6.93, 12.01], [1.46, 0.82, 0.66], [3.68, 8.29, 3.28], [9.56, 14.84, 6.54], [2.74, 1.71, 4.97], [0.43, 13.02, 7.95], [12.36, 3.7, 4.22], [8.48, 10.73, 6.56], [5.17, 13.4, 0.08], [4.1, 11.06, 6.52], [8.14, 7.48, 9.75], [7.64, 6.71, 2.02], [11.73, 0.04, 13.5], [2.56, 5.78, 4.25], [0.17, 9.83, 10.68], [4.6, 9.52, 11.11]], "Te": [[0.86, 4.12, 6.58], [3.05, 7.37, 9.92], [13.6, 9.44, 13.09], [13.48, 7.75, 4.94], [6.22, 7.38, 4.72], [4.16, 13.77, 12.23], [4.39, 1.39, 0.38], [0.71, 5.23, 2.23], [4.06, 14.44, 3.65], [2.31, 8.98, 5.93], [7.22, 13.67, 5.51], [5.08, 2.93, 6.26], [13.7, 7.02, 9.77], [0.84, 13.05, 5.02], [1.67, 12.88, 0.64], [13.09, 10.42, 8.76], [14.51, 1.8, 3.84], [6.11, 14.47, 9.23], [12.88, 0.41, 7.19], [1.06, 9.27, 1.85], [13.17, 0.07, 1.02], [5.09, 7.69, 0.56], [2.06, 0.42, 8.26], [12.31, 6.89, 0.71], [3.52, 3.49, 2.84], [2.81, 11.73, 8.9], [8.55, 2.52, 7.13], [9.75, 5.22, 10.62], [10.12, 6.06, 3.52], [3.41, 3.21, 9.83], [5.48, 11.21, 2.92], [6.08, 9.65, 8.05], [11.37, 11.56, 5.78], [2.68, 9.7, 13.28], [9.89, 0.82, 10.66], [6.5, 5.53, 8.5], [6.56, 7.73, 12.17], [9.99, 8.94, 11.97], [7.82, 14.21, 1.3], [8.87, 9.54, 1.96], [11.7, 4.99, 6.85], [11.62, 3.29, 13.21], [9.0, 5.98, 14.38], [9.31, 11.7, 9.68], [9.98, 8.25, 6.86], [10.36, 1.9, 3.58], [6.62, 3.01, 12.14], [0.84, 1.46, 12.86], [6.65, 11.28, 13.57], [3.34, 4.86, 13.46], [6.96, 3.82, 1.85], [10.74, 12.28, 14.19], [12.87, 11.25, 2.42], [0.18, 12.75, 11.39], [13.69, 2.67, 10.09]]}}, "density": {"method": "The volume that VASP's r²SCAN+rVV10 gave after the learned potential's quench.", "known_error": "It was about 4% under the measured density in 32 chalcogenide glasses and films.", "g_per_cm3": 5.66}, "thermal_conductivity": {"method": "Calculated by the harmonic theory of Allen and Feldman, in r²SCAN+rVV10 without spin, by our plane-wave PAW DFT code. That relaxed the cell's atoms again at its volume, to 0.003 eV/Å, and found its force constants by perturbation theory, at 300 eV and Γ. They were interpolated to 4×4×4 wavevectors. The long-ranged forces of the Born charges are left out in this cell, where the filled and empty levels at that k-point, which may be a defect's, lie within 0.5 eV, and the levels there are smeared by 0.05 eV. A mode's diffusivity sums its couplings to the others by the heat flux, and we gave that sum's delta function a Gaussian's standard deviation of 0.29 meV, which is four spacings of the lower half of the modes. The modes have Bose–Einstein statistics, and the structure is frozen at every temperature. Anharmonicity, the long free paths of sound waves, any electrons' heat and a film's interfaces are left out.", "known_error": "It usually reads low, and it failed its check on changes. For about 35 chalcogenide glasses and films at room temperature, it gave a median of about 0.75 of the measured value, and 0.6 to 1.15 for eight in ten. Most bulk selenides read about 0.7, as did Ge₂Sb₂Te₅, the best-measured film, while one laboratory's films and two Te-rich glasses mostly read high. It followed the changes among bulk Ge–Ga–Se glasses, but among like tellurides it did worse than assuming none. Other temperatures are unchecked, and many such glasses soften or crystallise below 600 K.", "at_300_k_w_per_m_k": 0.154, "along_x_y_and_z_at_300_k_w_per_m_k": [0.159, 0.164, 0.137], "by_temperature_w_per_m_k": {"100 K": 0.144, "150 K": 0.15, "200 K": 0.152, "250 K": 0.153, "300 K": 0.154, "400 K": 0.154, "500 K": 0.154, "600 K": 0.155}}, "notes_on_the_results": {"remarks": ["4 of the 6 melts showed Bragg peaks at first, and ended amorphous only when cooled again, faster.", "1 of the 6 melts ended with crystallites or stacked layers, and is left out."]}, "run_times": ["r²SCAN+rVV10 relaxation, perturbation theory and Allen–Feldman sums in our DFT code (99 atoms): 3,160 s on 16 vCPUs (AMD EPYC)."]}